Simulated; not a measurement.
{"material": "amorphous Y₀.₈La₀.₂O₁.₅ on 4H-SiC", "family": "amorphous insulators on GaN and silicon carbide", "design": {"channel": "4H-SiC", "host": "Y", "guest": "La", "share": 0.2, "nitrogen": 0}, "what": "one cell of amorphous Y₀.₈La₀.₂O₁.₅", "formula": "La8Y32O60", "method": "Quenched from the melt with the learned potential PET-MAD, which also gave the vibrations, and relaxed with its cell in r²SCAN (our DFT code). The gap with vibrations is from one snapshot, so its difference from the gap at rest is noisy. A gap is at Γ. It passes over one filled level for every 20 anions, and up to as many empty ones that are spread over fewer than ten atoms. The optical permittivity is from r²SCAN in VASP.", "check_against_measurements": {"summary": "Barriers for holes were compared with 18 photoemission values from three groups, mostly of simple oxides on GaN. A change of insulator within one group's values was 0.63 eV off, against 1.03 eV for predicting no change, but among the metal oxides alone it was hardly better than predicting no change. Barriers for electrons failed the same check (1.6 eV off, no better than no change), and oxynitrides, the interface's own dipole and the other properties are unchecked.", "properties": {"barrier for holes": {"bar": "missed, with an error in a change of 0.63 eV, where 0.5 was allowed and predicting no change gives 1.03", "least_change_taken_as_resolved": "0.65 eV"}}, "failed": {"barrier for electrons": "an error in a change of 1.63 eV, against a bar of 0.50 and 1.60 for predicting no change"}}, "known_limit": "Against 12 measured cases on GaN and SiC, ten of this method's conduction edges were within about 0.8 eV, as often high as low. MgO's was about 3 eV too low, and that of an oxide of Al and Ti 1.5 eV too high. So a change in the barrier for electrons between insulators was no better than predicting none.", "caveats": ["By our own rule, a cell is partly crystallised if its cations' strongest Bragg peak is over half a perfect crystal's. Glassy ones have 0.15 to 0.4 of it, and some lie between.", "The hybrid's gaps of these glasses can miss those of real films by about 2 eV either way. Silica's is 9.9 eV against a measured 8.9 (Afanas'ev and Stesmans, 2000), and MgO's barriers on GaN are 2.3 eV for holes and 0.1 for electrons, against a measured 1.2 and 2.8 (Supardan and colleagues, 2019)."], "quench_ps": 13.8, "partly_crystallised": false, "density_g_cm3": 5.23, "optical_permittivity_zz": 3.858, "gap_ev": {"r2scan": 3.917, "hse06": 4.888, "dielectric_dependent_pbe0": 5.703, "dielectric_dependent_pbe0_with_vibrations": 5.432}, "cations": {"La": {"anions_around": 6.625, "median_bond_angstrom": 2.462}, "Y": {"anions_around": 5.812, "median_bond_angstrom": 2.282}}, "largest_force_left_ev_angstrom": 0.03, "structure_from_learned_potential": {"lattice_angstrom": [[11.663, 0.0, 0.0], [0.0, 11.663, 0.0], [0.0, 0.0, 11.663]], "sites_fractional": [["O", 0.2762, 0.9531, 0.4068], ["Y", 0.5066, 0.3335, 0.1359], ["Y", 0.7841, 0.7683, 0.8656], ["Y", 0.2709, 0.4691, 0.8713], ["O", 0.5533, 0.8958, 0.6435], ["O", 0.3872, 0.3592, 0.761], ["O", 0.7816, 0.1927, 0.4099], ["Y", 0.0178, 0.1081, 0.2101], ["La", 0.042, 0.8991, 0.0191], ["Y", 0.6988, 0.5155, 0.3824], ["O", 0.8085, 0.4793, 0.0165], ["O", 0.3609, 0.3606, 0.0131], ["Y", 0.159, 0.039, 0.5119], ["Y", 0.0558, 0.2384, 0.954], ["O", 0.3186, 0.673, 0.3599], ["O", 0.4031, 0.0985, 0.9837], ["O", 0.1986, 0.8886, 0.9007], ["O", 0.8289, 0.3951, 0.5649], ["Y", 0.9864, 0.4208, 0.6862], ["O", 0.0528, 0.4646, 0.4832], ["Y", 0.7771, 0.088, 0.0241], ["La", 0.0111, 0.5857, 0.0328], ["O", 0.6642, 0.9785, 0.1463], ["O", 0.9541, 0.063, 0.9159], ["O", 0.6189, 0.6768, 0.3235], ["Y", 0.8685, 0.0426, 0.4807], ["O", 0.9015, 0.6622, 0.1895], ["Y", 0.2147, 0.765, 0.7523], ["O", 0.6773, 0.1856, 0.8692], ["Y", 0.6285, 0.5728, 0.0204], ["O", 0.3785, 0.4208, 0.2587], ["O", 0.2743, 0.938, 0.6568], ["Y", 0.3005, 0.7535, 0.0188], ["O", 0.9477, 0.751, 0.9401], ["O", 0.6381, 0.4116, 0.7127], ["O", 0.1706, 0.1593, 0.806], ["O", 0.1472, 0.7411, 0.12], ["Y", 0.2131, 0.8172, 0.2907], ["O", 0.5899, 0.3909, 0.9667], ["O", 0.8957, 0.98, 0.1463], ["O", 0.5304, 0.1657, 0.481], ["Y", 0.2369, 0.2815, 0.6587], ["Y", 0.7573, 0.3725, 0.8626], ["O", 0.0195, 0.1261, 0.3934], ["Y", 0.473, 0.4785, 0.6319], ["O", 0.1626, 0.2033, 0.1236], ["La", 0.2115, 0.5852, 0.5157], ["O", 0.1453, 0.9782, 0.1882], ["O", 0.1628, 0.4392, 0.7238], ["La", 0.5431, 0.8787, 0.0372], ["O", 0.5801, 0.6321, 0.588], ["O", 0.2944, 0.1688, 0.5186], ["Y", 0.2213, 0.3807, 0.147], ["O", 0.432, 0.185, 0.2463], ["O", 0.9284, 0.2861, 0.8165], ["O", 0.4187, 0.8377, 0.873], ["O", 0.3255, 0.4134, 0.5326], ["O", 0.4561, 0.6495, 0.0801], ["O", 0.354, 0.6346, 0.6893], ["Y", 0.642, 0.0323, 0.7533], ["O", 0.8237, 0.8806, 0.4161], ["O", 0.5633, 0.4072, 0.4668], ["O", 0.7901, 0.0934, 0.6474], ["O", 0.4684, 0.1097, 0.7398], ["O", 0.9134, 0.2265, 0.0917], ["Y", 0.4271, 0.0083, 0.5334], ["Y", 0.7937, 0.3605, 0.1558], ["Y", 0.9678, 0.1125, 0.7348], ["Y", 0.9483, 0.3114, 0.4423], ["O", 0.8552, 0.4257, 0.3175], ["La", 0.6486, 0.7978, 0.4848], ["Y", 0.3135, 0.0688, 0.1493], ["O", 0.3668, 0.8864, 0.1463], ["La", 0.6156, 0.0969, 0.3016], ["O", 0.7986, 0.7635, 0.6749], ["Y", 0.982, 0.5777, 0.3332], ["O", 0.0868, 0.4901, 0.2068], ["O", 0.0423, 0.238, 0.6047], ["La", 0.7915, 0.8133, 0.2136], ["Y", 0.3138, 0.021, 0.826], ["O", 0.8263, 0.6306, 0.4744], ["Y", 0.4544, 0.6012, 0.2622], ["O", 0.866, 0.5207, 0.7853], ["O", 0.697, 0.7459, 0.0474], ["O", 0.0007, 0.9665, 0.5961], ["O", 0.6368, 0.6464, 0.8358], ["O", 0.0895, 0.694, 0.6434], ["O", 0.669, 0.2213, 0.1409], ["Y", 0.4063, 0.2937, 0.4125], ["O", 0.2129, 0.641, 0.9], ["O", 0.7014, 0.9379, 0.8988], ["O", 0.0742, 0.7311, 0.4028], ["Y", 0.5052, 0.7404, 0.7381], ["Y", 0.4851, 0.2502, 0.879], ["La", 0.6766, 0.2648, 0.5761], ["O", 0.1255, 0.4115, 0.9799], ["Y", 0.7489, 0.5733, 0.6558], ["O", 0.6236, 0.4703, 0.2024], ["O", 0.5478, 0.941, 0.4013], ["Y", 0.9494, 0.7743, 0.5509]]}, "structure_after_r2scan": {"lattice_angstrom": [[11.534, -0.072, -0.091], [-0.072, 11.558, 0.462], [-0.091, 0.462, 11.728]], "sites_fractional": [["O", 0.2806, 0.9478, 0.4291], ["Y", 0.5078, 0.3378, 0.13], ["Y", 0.7865, 0.7876, 0.8639], ["Y", 0.2724, 0.4759, 0.8465], ["O", 0.5448, 0.8977, 0.651], ["O", 0.3825, 0.3525, 0.7557], ["O", 0.7872, 0.2141, 0.3941], ["Y", 0.022, 0.1006, 0.215], ["La", 0.0342, 0.865, 0.0588], ["Y", 0.725, 0.5211, 0.3851], ["O", 0.8073, 0.4724, 0.0198], ["O", 0.3591, 0.3602, 0.0006], ["Y", 0.1567, 0.031, 0.5209], ["Y", 0.0563, 0.2203, 0.9508], ["O", 0.3396, 0.6647, 0.3804], ["O", 0.4035, 0.0905, 0.9842], ["O", 0.1919, 0.8854, 0.9342], ["O", 0.8412, 0.4068, 0.5475], ["Y", 0.9779, 0.4106, 0.6891], ["O", 0.0839, 0.4723, 0.4368], ["Y", 0.779, 0.0847, 0.0274], ["La", 0.9948, 0.5576, 0.9803], ["O", 0.6644, 0.9758, 0.1539], ["O", 0.9506, 0.0487, 0.9236], ["O", 0.6295, 0.6809, 0.3217], ["Y", 0.8668, 0.0559, 0.4852], ["O", 0.9279, 0.7039, 0.1602], ["Y", 0.1323, 0.7822, 0.7827], ["O", 0.6677, 0.1857, 0.8697], ["Y", 0.6347, 0.5752, 0.0248], ["O", 0.3732, 0.418, 0.2452], ["O", 0.2435, 0.9301, 0.6789], ["Y", 0.2977, 0.7414, 0.0292], ["O", 0.9729, 0.7594, 0.8939], ["O", 0.6462, 0.4123, 0.7081], ["O", 0.1628, 0.1515, 0.8047], ["O", 0.1694, 0.7139, 0.1615], ["Y", 0.2424, 0.8183, 0.3067], ["O", 0.5841, 0.3986, 0.9591], ["O", 0.8982, 0.9749, 0.1553], ["O", 0.5352, 0.1735, 0.4807], ["Y", 0.2368, 0.2776, 0.6536], ["Y", 0.7489, 0.3653, 0.8707], ["O", 0.0239, 0.1302, 0.394], ["Y", 0.4751, 0.4772, 0.6279], ["O", 0.1663, 0.1968, 0.1187], ["La", 0.2082, 0.5897, 0.5338], ["O", 0.149, 0.9691, 0.1984], ["O", 0.1598, 0.44, 0.7001], ["La", 0.5427, 0.8731, 0.0437], ["O", 0.5705, 0.6437, 0.6066], ["O", 0.29, 0.1682, 0.517], ["Y", 0.2209, 0.3769, 0.1237], ["O", 0.4333, 0.1833, 0.2426], ["O", 0.9192, 0.2733, 0.8152], ["O", 0.4198, 0.8382, 0.886], ["O", 0.3295, 0.4104, 0.5278], ["O", 0.4648, 0.6493, 0.0891], ["O", 0.3585, 0.6034, 0.7119], ["Y", 0.6312, 0.0386, 0.754], ["O", 0.8134, 0.9011, 0.4159], ["O", 0.5644, 0.4257, 0.4554], ["O", 0.7831, 0.1003, 0.6464], ["O", 0.4558, 0.1099, 0.7399], ["O", 0.9142, 0.221, 0.0909], ["Y", 0.4263, 0.016, 0.5384], ["Y", 0.8038, 0.3537, 0.1696], ["Y", 0.9653, 0.1038, 0.7404], ["Y", 0.9669, 0.3282, 0.4319], ["O", 0.8763, 0.4557, 0.3042], ["La", 0.6383, 0.8014, 0.4908], ["Y", 0.3168, 0.0649, 0.1472], ["O", 0.3702, 0.8791, 0.1556], ["La", 0.6174, 0.0992, 0.3014], ["O", 0.7973, 0.7782, 0.6766], ["Y", 0.0374, 0.5968, 0.2784], ["O", 0.0703, 0.4727, 0.1551], ["O", 0.0355, 0.2403, 0.6032], ["La", 0.784, 0.8103, 0.2265], ["Y", 0.3084, 0.0083, 0.8343], ["O", 0.8082, 0.6483, 0.4913], ["Y", 0.4643, 0.5889, 0.2757], ["O", 0.8723, 0.5125, 0.7951], ["O", 0.7094, 0.7467, 0.0468], ["O", 0.9926, 0.9623, 0.6041], ["O", 0.6437, 0.6564, 0.8394], ["O", 0.0676, 0.6815, 0.6485], ["O", 0.6697, 0.2238, 0.134], ["Y", 0.4038, 0.2994, 0.4086], ["O", 0.1993, 0.6395, 0.9061], ["O", 0.6985, 0.9452, 0.9019], ["O", 0.082, 0.7378, 0.4027], ["Y", 0.4876, 0.737, 0.7497], ["Y", 0.479, 0.2465, 0.8809], ["La", 0.6841, 0.2769, 0.5672], ["O", 0.12, 0.3996, 0.9467], ["Y", 0.745, 0.592, 0.6736], ["O", 0.6313, 0.4652, 0.203], ["O", 0.5348, 0.9489, 0.4068], ["Y", 0.9443, 0.774, 0.5362]]}, "run_times": ["r²SCAN and HSE06 on the channel's crystal in our DFT code (8 atoms): 8 s on 16 vCPUs (Intel Xeon).", "melt, quench and vibrations of the glass with PET-MAD, 6 runs (100 atoms): 1,432 to 2,539 s each on 4 vCPUs (AMD EPYC).", "r²SCAN relaxation of the glass in our DFT code, 6 runs (100 atoms): 116 to 353 s each on 16 vCPUs (AMD EPYC, Intel Xeon).", "levels of the glass in our DFT code, once with HSE06 and twice with dielectric-dependent PBE0, 6 runs (100 atoms): 245 to 661 s each on 16 vCPUs (AMD EPYC, Intel Xeon).", "melt and quench of the insulator on the channel with PET-MAD, 10 runs (270 atoms): 729 to 1,856 s each on 16 vCPUs (AMD EPYC, Intel Xeon).", "r²SCAN relaxation of the stack in our DFT code, 10 runs (366 atoms): 270 to 1,092 s each on 16 vCPUs (Intel Xeon)."]}